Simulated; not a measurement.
{"formula": "MnFe2Te3", "space_group": "P2_1/m", "property": "altermagnetism and spin splitting", "method": {"name": "r²SCAN+rVV10", "program": "dft", "known_error": "Its classing of a given order agreed with a second analysis for all 137 antiferromagnets in our tests, so it is as sure as the calculated order and structure."}, "notes": ["These values belong to the calculated collinear order, which may well not be the real one, and another order would have others.", "The values leave out spin–orbit coupling.", "The remaining notes are on the crystal's structure and ground state.", "r²SCAN+rVV10 can give a metal moments that are too large, or that the real one lacks, and can choose the wrong order."], "caution": "The crystal's structure or ground state is in some doubt; see the notes after the results.", "values": {"is_altermagnet": false, "largest_spin_moment_within_a_sphere_μB": 3.95}, "structure": {"cell": {"a": 7.637, "b": 3.819, "c": 10.511, "beta": 104.49}, "sites": [["Mn", "2e", 0.2338, 0.25, 0.2036], ["Fe", "2e", 0.0381, 0.25, 0.9332], ["Fe", "2e", 0.5812, 0.25, 0.5768], ["Te", "2e", 0.5874, 0.25, 0.3274], ["Te", "2e", 0.7167, 0.25, 0.9895], ["Te", "2e", 0.9342, 0.25, 0.6765]], "relaxed_in": "r²SCAN+rVV10", "starting_structure": "a calculated one from the Alexandria database"}, "ground_state": {"method": "r²SCAN+rVV10", "program": "dft", "energy_above_hull_meV_per_atom": 29, "magnetic_order": "antiferromagnetic", "kind_of_order_is_decided_in_this_method": false}, "notes_on_the_results": {"notes": ["In the calculated order, spins are parallel out to 2.61 Å, and opposed in all of the Fe1–Mn pairs at 2.86 Å and in all at 2.92 Å. An element's sites are numbered as they come in the structure. The real crystal's pattern can be another.", "It isn't an altermagnet, since a translation takes one spin's atoms to the other's, which makes the two spins' bands the same at every k-point. None of the orders that were searched is one.", "The remaining notes are on the crystal's structure and ground state.", "The magnetic order is undecided, since the lowest states are too close to rank with confidence."]}}